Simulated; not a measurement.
{"formula": "LiHgSnI3", "space_group": "P2_1/m", "property": "Mössbauer parameters", "of": {"nucleus": "119Sn"}, "method": {"name": "r²SCAN+rVV10", "program": "dft", "known_error": "In our tests its isomer shifts missed 27 measured ones by 0.12 mm/s on average, and its splittings were typically a quarter off, and too large for tin(II)."}, "notes": ["The parameters are for atoms at rest. Velocities are for the γ ray of 23.87 keV. The splitting has the sign of eQVzz, for the excited level's tabulated quadrupole moment Q of −132 mb (Stone, IAEA, INDC(NDS)-0833, 2021).", "The isomer shift is against CaSnO₃ or SnO₂, from the density at the nucleus by a straight line that is fitted to the measured shifts of 27 sites. How well it ranks similar crystals hasn't been tested.", "Spin–orbit coupling is left out, which can move the gradients at and beside Hg, Sn and I. In our tests it moved some heavy elements' by next to nothing, and Bi's in Bi₂Se₃ by over half.", "The remaining notes are on the crystal's structure and ground state.", "The gap of a halide in r²SCAN+rVV10 is typically 25 to 35% too narrow, by our tests.", "With spin–orbit coupling a gap in r²SCAN+rVV10 is usually too narrow, so it needn't be nearer the real one than the gap without."], "caution": "The crystal's structure or ground state is in some doubt; see the notes after the results.", "values": {"sites": {"Sn": {"isomer_shift_mm_per_s": 4.03, "quadrupole_splitting_mm_per_s": -0.18, "Vzz_1e21_V_per_m2": 2.19, "asymmetry": 0.26, "Vzz_axis": "towards a neighbouring I"}}}, "structure": {"cell": {"a": 9.629, "b": 4.484, "c": 10.613, "beta": 100.2}, "sites": [["Li", "2e", 0.0418, 0.25, 0.1344], ["Hg", "2e", 0.1671, 0.25, 0.7744], ["Sn", "2e", 0.6649, 0.25, 0.6303], ["I", "2e", 0.12, 0.25, 0.4035], ["I", "2e", 0.5657, 0.25, 0.33], ["I", "2e", 0.8021, 0.25, 0.9294]], "relaxed_in": "r²SCAN+rVV10", "starting_structure": "a calculated one from the Alexandria database"}, "ground_state": {"method": "r²SCAN+rVV10", "program": "dft", "energy_above_hull_meV_per_atom": 82, "magnetic_order": "none"}, "notes_on_the_results": {"notes": ["By Löwdin's projections, Sn's valence shell holds 1.97 s and 1.68 p electrons, of which the p orbital along the axis of Vzz holds 0.54 electrons, and the two across it 0.57 each on average. These counts move charge from anions to cations, so they compare only between sites with like neighbours, and to about 0.03 electron. In our tests an imbalance of under 0.2 electron followed the gradient poorly. In a few test crystals an s electron was worth about +3.6 mm/s of shift, and a p electron −0.4.", "The remaining notes are on the crystal's structure and ground state.", "The crystal's relaxation moved far from the starting structure."]}, "run_times": {"this_property": ["r²SCAN+rVV10 single point with electric field gradients (12 atoms, 90 k-points): 23 s on 16 vCPUs (Intel Xeon).", "r²SCAN+rVV10 single point (12 atoms, 90 k-points): 25 s on 16 vCPUs (Intel Xeon).", "Together these used 13 vCPU-minutes."]}}